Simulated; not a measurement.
{"formula": "NaH", "space_group": "Fm-3m", "property": "surface energy and band edges", "of": {"face": "(2 1 0)", "termination": "NaH, with NaH at 1.07 Å beneath it as cut"}, "method": {"name": "r²SCAN on a slab, with HSE06 for the band edges that are marked so", "program": "dft", "known_error": "In our tests on ten faces, ionisation energies were on average 0.4 eV off in HSE06 and 0.8 in r²SCAN, and up to 1.1 and 1.7 too low (MgO), and seven faces' affinities 0.3 and 0.4 eV off on average, and up to 0.9 and 1.2; the surface energy is untested."}, "notes": ["The band edges are the crystal's own, and leave out the face's states in the gap.", "The cut breaks 23.3 Na–H (2.40 Å) bonds per nm², for the two new faces together.", "The slab is bare and stoichiometric. A learned potential (PET-OMat) chose its cut and starting positions, from which r²SCAN relaxed it, with its middle held. A reconstruction may have been missed.", "The remaining notes are on the crystal's structure and ground state.", "The gap in r²SCAN is typically 20 to 30% too narrow, by our tests."], "caution": "The crystal's structure or ground state is in some doubt; see the notes after the results.", "structure": {"cell": {"a": 4.796}, "sites": [["Na", "4a", 0, 0, 0], ["H", "4b", 0.5, 0.5, 0.5]], "relaxed_in": "r²SCAN", "starting_structure": "a measured one from the Crystallography Open Database", "slab": {"atoms": 40, "thickness_A": 21.4, "surface_cell": {"a": 4.8, "b": 5.87, "gamma": 114.1}}}, "values": {"surface_energy_J_per_m2": 0.41, "ionisation_energy_eV": 4.63, "electron_affinity_eV": 0.23, "ionisation_energy_hse06_eV": 5.03, "electron_affinity_hse06_eV": 0.18, "filled_surface_states_above_valence_top_eV": 0.11, "tensile_surface_stress_averaged_over_directions_N_per_m": 0.2, "outer_atoms_move_out_from_slab_middle_A": {"H": 0.01, "Na": -0.05}}, "ground_state": {"method": "r²SCAN", "program": "dft", "energy_above_hull_meV_per_atom": 0, "magnetic_order": "none"}, "notes_on_the_results": {"notes": ["Another cut of this face gives 0.41 J/m².", "The remaining notes are on the crystal's structure and ground state.", "Its volume ends 5% smaller than in the measured structure from which it began, which is beyond the usual error."]}, "run_times": {"this_property": ["The learned potential PET-OMat, first guess at the structure, which DFT may not use (2 atoms): 7 s on 4 vCPUs (AMD EPYC).", "The learned potential PET-OMat, screening and relaxations of candidate slabs, 3 runs (at most 128 atoms): from 24 s (1 face) to 37 s (7 faces) on 16 vCPUs (AMD EPYC), summing to 92 s.", "r²SCAN relaxation in a fixed cell, 3 runs (cell with vacuum): from 7 s (14 atoms, 25 k-points, 4 steps) to 13 s (20 atoms, 25 k-points, 2 steps) on 4 vCPUs (Intel Xeon), summing to 31 s.", "r²SCAN relaxation in a fixed cell, 7 runs (cell with vacuum): from 7 s (24 atoms, 20 k-points, 2 steps) to 37 s (60 atoms, 8 k-points, 4 steps) on 16 vCPUs (Intel Xeon), summing to 2.1 min.", "r²SCAN single point, 13 runs: from 4 s (2 atoms, 396 k-points) to 41 s (24 atoms, 30 k-points, cell with vacuum) on 4 vCPUs (Intel Xeon), summing to 2.9 min.", "r²SCAN single point, 7 runs (cell with vacuum): from 9 s (48 atoms, 15 k-points) to 44 s (80 atoms, 10 k-points) on 16 vCPUs, summing to 2.0 min.", "r²SCAN single point with band energies, 5 runs (cell with vacuum): from 6 s (20 atoms, 36 k-points, bands at 28 k-points) to 56 s (80 atoms, 10 k-points, bands at 18 k-points) on 16 vCPUs (Intel Xeon), summing to 2.1 min.", "r²SCAN single point with band energies (2 atoms, 6×6×6 k-mesh, bands at 1 k-point): 7 s on 4 vCPUs (Intel Xeon).", "HSE06 single point with band energies (2 atoms, 6×6×6 k-mesh, bands at 1 k-point): 5 s on 16 vCPUs (AMD EPYC).", "HSE06 single point, 5 runs (cell with vacuum): from 9 s (14 atoms, 16 k-points) to 2.0 min (60 atoms, 6 k-points) on 16 vCPUs (Intel Xeon), summing to 3.4 min.", "Together these used 3.2 vCPU-hours.", "These runs were for 5 cuts of its faces together."]}}